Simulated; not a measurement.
{"subject": "a clean grain boundary", "material": "Ag (fcc)", "boundary": "Σ21 (4-21)[11-2] symmetric tilt boundary", "method": "Plane-wave PAW DFT in our DFT code, at 0 K, without vibrations or spin–orbit coupling. The cell is a periodic bicrystal of 54 atoms, with two equivalent boundaries about 12 Å apart. r²SCAN relaxed its atoms (to 0.01 eV/Å, from a shaken start in place of the program's test for saddles) and its third vector, with the other two held at r²SCAN's bulk lattice. The boundary's energy is the bicrystal's excess over the perfect crystal, on the same k-points in the plane. The work of separation is the energy to part one boundary into two faces in the same repeat, so it has no plastic work and no larger reconstruction. The faces are as the cut leaves them, and may keep part of the boundary. r²SCAN relaxed the faces on a coarser mesh, and their energy is on the bicrystal's. The values in PBEsol and RPBE are single points on r²SCAN's structures, scaled evenly to each method's own bulk volume. The bicrystal's mesh has 84 k-points, a Gaussian smearing of 0.15 eV is extrapolated to none, and the smooth cutoff's middle is 450 eV in r²SCAN, 450 eV in PBEsol and 450 eV in RPBE. The search for lower electronic states was on for these energies.", "search": "Potentials only proposed the structures. 3,589 trials, many with annealing, varied the grains' slide and the boundary's number of atoms, in repeats of up to 2 coincidence cells. Most ran on the learned potential NEP89, and the learned potential PET-MAD ranked the best. The first two searches, which were independent, ended on the same energy. r²SCAN relaxed 6 candidates, and this is the lowest that ended soundly, or the simplest within 0.003 J/m² plus 0.7% of it. The cut is the weakest that the potential found among 35 flat and wavy ones, with the two weakest compared in r²SCAN.", "lab_check": "This sort missed its lab check, of clean boundaries in metals. The median of three of our higher-energy boundaries stood for a polycrystal. The energies were measured hot, and ours are at 0 K. Works of separation are unchecked.", "our_tests": "These are of samples from all our crystals. Of 62 boundaries searched again, about three times as long and from other seeds, 4 fell by 3 to 5% in energy and no other by over 1%. In 30, grains 1.7 times as thick changed the energy by 1.3% on average (at most 6.5%), and the excess volume by 0.03 Å (10% of its mean). Relaxing 13 again, with no symmetry and the program's own tolerances and test for saddles, left 12 within 0.5%, while one grain of the other transformed. On six, VASP's r²SCAN was within 3% of our DFT code's in the work of separation, and in the energy within 4%, or 0.003 J/m² for a twin of 0.02.", "geometry": {"relation": "The upper grain is the lower one turned by 180° about the boundary's normal.", "disorientation_deg": 44.4, "lower_grain's_directions": {"x": "[11-2]", "y": "[132]"}, "r²SCAN_lattice_constants_A": [4.105, 4.105, 4.105], "in_series": ["symmetric tilt about [11-2], at 44.4° (the tilt angle, which is 0° on (1-10))"]}, "boundary_energy_J_m2": {"r²SCAN": 0.502, "PBEsol": 0.601, "RPBE": 0.396}, "work_of_separation_J_m2": {"r²SCAN": 1.7, "PBEsol": 1.85, "RPBE": 0.98}, "agreement": "The methods agree on the sign of the boundary's energy, and span 41% of r²SCAN's value. The methods agree on the sign of the work of separation, and span 51% of r²SCAN's value.", "r²SCAN_plain_faces": {"about": "r²SCAN relaxed the perfect crystal's slab, 14 Å thick or more and in its smallest repeat, at the flat cut on this plane that the potential found weakest. Where the grains' planes differ, it's the mean of their two slabs. The work to those faces is the work of that cleaving less the boundary's energy.", "work_of_cleaving_the_perfect_crystal_J_m2": 2.19, "work_of_separation_to_those_faces_J_m2": 1.69}, "r²SCAN_form": {"about": "A bond joins atoms within 3.5 Å. An atom is disturbed if its nearest shells, of twelve or more atoms, lie, as a root mean square, over a tenth of the shortest bond from their places in either grain. A hole's radius is the distance from its middle to the nearest nucleus. Counts are for one boundary.", "excess_volume_A3_per_A2": 0.28, "repeat_in_coincidence_cells": 1, "repeat's_area_A2": 38.6, "the_boundary's_plane_is": "a mirror", "disturbed_atoms_per_nm2": 23.3, "net_bonds_missing_per_nm2": 7.8, "bonds_cut_in_separation_per_nm2": 44.0, "shortest_distances_A": {"bicrystal": {"Ag–Ag": 2.65}, "bulk": {"Ag–Ag": 2.9}}, "roomiest_hole's_radius_A": {"bicrystal": 2.29, "bulk": 2.05}}, "r²SCAN_sites": {"about": "The 10 most disturbed of the boundary's unlike sites, and then the bulk's.", "columns": ["element", "height_over_the_boundary_A", "in_each_repeat", "bonds", "shortest_bond_A", "mean_bond_A", "voronoi_volume_A3", "bader_charge_e"], "rows": [["Ag", 0.0, 1, 10, 2.74, 2.82, 17.3, -0.03], ["Ag", 0.0, 1, 14, 2.87, 3.15, 20.8, 0.04], ["Ag", 0.0, 1, 12, 2.85, 2.97, 18.8, 0.0], ["Ag", 1.32, 2, 11, 2.65, 2.87, 17.1, -0.02], ["Ag", 1.41, 2, 11, 2.8, 2.91, 18.2, -0.01], ["Ag", 1.85, 2, 11, 2.74, 2.94, 18.8, 0.01], ["Ag", 3.24, 2, 12, 2.74, 2.94, 17.7, 0.01], ["Ag", 2.71, 2, 12, 2.81, 2.94, 17.9, 0.0], ["Ag", 2.51, 2, 12, 2.75, 2.9, 17.1, -0.01], ["Ag", 3.83, 2, 12, 2.76, 2.89, 17.0, -0.01], ["Ag", "bulk", null, 12, 2.9, 2.9, 17.3, 0.0]]}, "r²SCAN_other_forms": [{"repeat_in_coincidence_cells": 1, "boundary_energy_J_m2": 0.527, "excess_volume_A3_per_A2": 0.27}, {"repeat_in_coincidence_cells": 2, "boundary_energy_J_m2": 0.53, "excess_volume_A3_per_A2": 0.33}], "r²SCAN_structure": {"about": "The relaxed bicrystal, in Cartesian Å. One boundary lies at z = 12.37, and the other at about 0.", "cell": [[5.028, 0.0, 0.0], [0.0, 7.68, 0.0], [0.0, 0.0, 24.745]], "atoms": ["Ag 4.82 3.57 0.00", "Ag 3.01 1.34 0.00", "Ag 3.80 6.29 0.00", "Ag 0.47 0.84 1.32", "Ag 1.27 5.78 1.41", "Ag 2.08 3.13 1.85", "Ag 2.97 0.22 2.51", "Ag 3.82 5.21 2.71", "Ag 4.56 2.55 3.24", "Ag 0.44 7.36 3.83", "Ag 1.28 4.68 4.14", "Ag 2.06 1.95 4.57", "Ag 2.96 6.83 5.13", "Ag 3.78 4.13 5.50", "Ag 4.58 1.41 5.92", "Ag 0.45 6.27 6.46", "Ag 1.25 3.55 6.87", "Ag 2.07 0.85 7.25", "Ag 2.97 5.73 7.80", "Ag 3.74 3.00 8.23", "Ag 4.59 0.32 8.54", "Ag 0.47 5.13 9.13", "Ag 1.21 2.47 9.66", "Ag 2.06 7.46 9.86", "Ag 2.95 4.55 10.52", "Ag 3.75 1.90 10.96", "Ag 4.56 6.84 11.05", "Ag 0.21 4.11 12.37", "Ag 2.02 6.34 12.37", "Ag 1.23 1.39 12.37", "Ag 4.56 6.84 13.70", "Ag 3.75 1.90 13.78", "Ag 2.95 4.55 14.22", "Ag 2.06 7.46 14.88", "Ag 1.21 2.47 15.08", "Ag 0.47 5.13 15.62", "Ag 4.59 0.32 16.20", "Ag 3.74 3.00 16.51", "Ag 2.97 5.73 16.94", "Ag 2.07 0.85 17.50", "Ag 1.25 3.55 17.88", "Ag 0.45 6.27 18.29", "Ag 4.58 1.41 18.83", "Ag 3.78 4.13 19.24", "Ag 2.96 6.83 19.62", "Ag 2.06 1.95 20.17", "Ag 1.28 4.68 20.60", "Ag 0.44 7.36 20.91", "Ag 4.56 2.55 21.50", "Ag 3.82 5.21 22.04", "Ag 2.97 0.22 22.24", "Ag 2.08 3.13 22.89", "Ag 1.27 5.78 23.34", "Ag 0.47 0.84 23.42"]}, "run_times": ["search for the boundary's low forms, on the learned potential NEP89 (in LAMMPS) and the learned potential PET-MAD, 2 runs: 385 to 745 s each on 16 vCPUs (AMD EPYC, Intel Xeon).", "r²SCAN relaxation of the bulk, in our DFT code (1 atoms): 17 s on 16 vCPUs (AMD EPYC).", "r²SCAN relaxation of one form of the boundary, with single points of it and of the perfect crystal, in our DFT code, 6 runs (54 to 114 atoms): 161 to 610 s each on 16 vCPUs (AMD EPYC, AMD EPYC 9755, Intel Xeon).", "r²SCAN single points of the bicrystal and the perfect crystal, in our DFT code, 2 runs (54 to 56 atoms): 365 to 1,893 s each on 16 vCPUs (AMD EPYC, Intel Xeon).", "search for the weakest cut, on the learned potential PET-MAD (54 atoms): 66 s on 16 vCPUs (AMD EPYC).", "r²SCAN relaxation and single point of the cleaved cell, in our DFT code, 3 runs (32 to 54 atoms): 318 to 753 s each on 16 vCPUs (Intel Xeon).", "PBEsol relaxation of the bulk, in our DFT code (1 atoms): 20 s on 16 vCPUs (AMD EPYC).", "PBEsol single points of the bicrystal and the perfect crystal, in our DFT code (54 atoms): 676 s on 16 vCPUs (Intel Xeon).", "PBEsol single point of the cleaved cell, in our DFT code (54 atoms): 384 s on 16 vCPUs (Intel Xeon).", "RPBE relaxation of the bulk, in our DFT code (1 atoms): 13 s on 16 vCPUs (AMD EPYC).", "RPBE single points of the bicrystal and the perfect crystal, in our DFT code (54 atoms): 238 s on 16 vCPUs (Intel Xeon).", "RPBE single point of the cleaved cell, in our DFT code (54 atoms): 288 s on 16 vCPUs (Intel Xeon).", "r²SCAN single points of the bicrystal and the perfect crystal, in our DFT code (114 atoms): 1,060 s on 32 vCPUs (Intel Xeon).", "search for the perfect crystal's weakest flat cut, on the learned potential PET-MAD (32 atoms): 15 s on 8 vCPUs (AMD EPYC)."]}